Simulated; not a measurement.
{"formula": "TlCu3Se2", "space_group": "C2/m", "property": "relaxed structure and formation energy", "method": {"name": "r²SCAN", "program": "our DFT code", "known_error": "On compounds other than oxides and halides in our tests, it missed measured formation enthalpies by 0.06 eV per atom and volumes by 1.6% on average. Its competing phases and elements may have used one too. Put on one zero, their energies agreed within 0.13 meV per atom in nine of ten, but about one magnetic run in fifty ended in another state."}, "notes": ["A learned potential took the relaxation's first steps, and DFT finished it. No distortion of lower symmetry was looked for, except any that an order of spins or orbitals brings, so the crystal may be unstable against one.", "The values with spin–orbit coupling rest on a further run, with no atom moved. All the others leave it out. In our tests on six compounds, our DFT code and VASP differed by 0.01 eV per atom on average in the coupling's effect on the formation energy.", "The hull is built from a list of measured and predicted phases of these elements, in the same method. Most of those were relaxed by a learned potential and then loosely by DFT, which in a few left the potential's cell as it was.", "In our tests the cohesive energies of 22 transition metals missed by 0.4 eV per atom on average, and a compound carries its elements' errors in proportion.", "Without spin–orbit coupling, which lowers free atoms of Tl, Pb, Bi and Po, the cohesive energy is too high.", "A label such as Cu1 counts that element's sites, in the structure's order.", "The formation energy is relative to hcp Tl, fcc Cu and trigonal Se.", "Our list of phases has no other structure of this formula, so none was compared.", "Its two gaps alone don't show whether spin–orbit coupling has inverted the bands.", "r²SCAN puts Cu's and Ag's filled d levels too high, so such a compound's gap is typically 0.6 to 1.1 eV too narrow, and can close.", "With spin–orbit coupling a gap in r²SCAN is usually too narrow, unless the bands are inverted, so it needn't be nearer the real one than the gap without."], "caution": "Some of these results are doubtful; see the notes after them.", "structure": {"cell": {"a": 14.901, "b": 3.908, "c": 8.649, "beta": 110.33}, "sites": [["Tl", "4i", 0.1386, 0, 0.0481], ["Cu", "4i", 0.057, 0, 0.4111], ["Cu", "4i", 0.3127, 0, 0.5472], ["Cu", "4i", 0.4195, 0, 0.3754], ["Se", "4i", 0.1925, 0, 0.674], ["Se", "4i", 0.4732, 0, 0.774]], "relaxed_in": "r²SCAN", "before_relaxation": {"source": "a calculated one from the Materials Project", "space_group": "C2/m", "cell": {"a": 15.028, "b": 3.946, "c": 8.648, "beta": 110.7}, "sites": [["Tl", "4i", 0.1397, 0, 0.0519], ["Cu", "4i", 0.0572, 0, 0.4089], ["Cu", "4i", 0.3125, 0, 0.5497], ["Cu", "4i", 0.4184, 0, 0.3735], ["Se", "4i", 0.1928, 0, 0.6772], ["Se", "4i", 0.4744, 0, 0.7766]]}}, "values": {"formation_energy_eV_per_atom": -0.245, "energy_above_hull_meV_per_atom": 20, "cohesive_energy_eV_per_atom": 3.38, "band_gap_eV": 0.28, "gap_is_direct": false, "least_direct_gap_eV": 0.41, "density_g_per_cm3": 7.78, "volume_Å3_per_atom": 19.68, "magnetic_order": "none", "formation_energy_with_spin_orbit_eV_per_atom": -0.221, "band_gap_with_spin_orbit_eV": 0.16, "least_direct_gap_with_spin_orbit_eV": 0.36, "dimensions_of_bonding": 3, "is_polar": false, "nearest_neighbours_Å": {"Cu–Se": 2.38, "Tl–Se": 3.28}, "neighbours": {"Tl": "7 Se at 3.28 to 3.59 Å", "Cu1": "3 Se (1 at 2.46 and 2 at 2.47 Å) and 7 Cu at 2.63 to 2.77 Å", "Cu2": "4 Se (1 at 2.40, 1 at 2.51 and 2 at 2.72 Å) and 5 Cu (1 at 2.53, 2 at 2.63 and 2 at 2.69 Å) [CuSe₄ tetrahedron, uneven bonds, angles 92 to 119°]", "Cu3": "3 Se (1 at 2.38 and 2 at 2.51 Å) and 6 Cu at 2.53 to 2.77 Å [1 more Se at 3.26 Å]", "Se1": "6 Cu at 2.40 to 2.72 Å and 3 Tl (2 at 3.42 and 1 at 3.59 Å)", "Se2": "4 Cu (1 at 2.38, 2 at 2.47 and 1 at 2.51 Å) and 4 Tl (2 at 3.28 and 2 at 3.38 Å)"}, "shortest_distances_of_other_pairs_Å": {"Tl–Cu": 3.74, "Tl–Tl": 3.91}, "lowest_mixture_of_other_formulas": [{"formula": "TlCu2Se2", "space_group": "I4/mmm", "share_of_atoms": 0.833, "formation_energy_eV_per_atom": -0.318, "structure_is_from": "the Materials Project"}, {"formula": "Cu", "share_of_atoms": 0.167}], "energy_above_that_mixture_meV_per_atom": 20}, "notes_on_the_results": {"notes": ["With a gap as narrow as this crystal's, r²SCAN can put the wrong valley lowest, as it does in Ge.", "Through its 7 Se, Tl shares faces with 3 Tl, edges with 4 Tl and 8 Cu, and corners with 18 Cu. Through its 3 Se, Cu1 shares edges with 2 Tl and 2 Cu, and corners with 7 Tl and 7 Cu (Cu–Se–Cu 64 to 105°). Through its 4 Se, Cu2 shares edges with 3 Tl and 5 Cu, and corners with 7 Tl and 8 Cu (Cu–Se–Cu 92 to 126°). Through its 3 Se, Cu3 shares edges with 3 Tl and 1 Cu, and corners with 4 Tl and 11 Cu (Cu–Se–Cu 64 to 126°).", "The relaxed crystal is itself among the listed phases, one from the Materials Project, and the Materials Project or the COD lists a sample in its space group.", "No moments survive from a start with parallel spins.", "The band gap is indirect, from the zone-boundary point k = (0, 0, 0.5) to a point near k = (0, 0.4, 0). The least direct gap lies at a point near k = (0.55, 0, 0.19). Here k is in the reciprocal axes of the conventional cell."]}, "run_times": {"relaxation_and_ground_state": ["Our DFT code, r²SCAN single point, 3 runs (12 atoms): from 13 s (60 k-points) to 32 s (192 k-points) on 4 vCPUs (AMD EPYC), summing to 67 s.", "Our DFT code, r²SCAN relaxation, 2 runs (12 atoms): 17 s (96 k-points, 7 steps) and 17 s (200 k-points, 2 steps) on 16 vCPUs (AMD EPYC).", "Our DFT code, r²SCAN single point with band energies (12 atoms, 108 k-points, bands at 179 k-points): 21 s on 16 vCPUs (AMD EPYC).", "Our DFT code, r²SCAN single point with band energies (12 atoms, 108 k-points, bands at 36 k-points): 24 s on 4 vCPUs (AMD EPYC).", "Our DFT code, r²SCAN+SOC single point with band energies, 2 runs (12 atoms, 60 k-points): 19 s (bands at 13 k-points) and 20 s (with a search for the band edges over many further k-points) on 16 vCPUs (AMD EPYC).", "Together these used 31 vCPU-minutes."]}}